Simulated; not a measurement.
{"series": "CH3C(C)C(C)CH3* + O* → CH3C(C)C(C)CH2* + OH*, on the clean faces of conductors", "what_changes": "the face", "about": "These values are gathered from the members' own records, and the series may have further members that aren't given here. A pair of members is compared in the methods that have both. The methods disagree on it if two put it in opposite orders, each by more than any stated margin, and it's otherwise too close to tell if one is within that margin. Signs are counted likewise. A percentage is null where the mean size is within the margin. Agreement between methods doesn't show that they're right.", "quantities": [{"quantity": "the reaction's energy, in eV", "methods_and_checks": ["Plane-wave PAW DFT. rev-vdW-DF2 made the structures and vibrations, from starts that learned potentials proposed, and r²SCAN+rVV10, optB88-vdW and RPBE are single points on those structures. optB88-vdW is close kin to rev-vdW-DF2, so their agreement shows little, and RPBE has no dispersion, so it binds large fragments too weakly. A star marks what is adsorbed. Each fragment is alone in its cell on a clean face, where a film that grows is crowded and rough. Energies are electronic, with no zero-point energy unless they say so. Against 9 binding energies of H, O and small molecules on Ru, Rh and Ir, derived from measurements, the mean absolute error was 0.33 eV (29% of the mean size) in rev-vdW-DF2, 0.49 (43%) in r²SCAN+rVV10, 0.33 (29%) in optB88-vdW and 0.29 (25%) in RPBE. In rev-vdW-DF2, all of them were too strong. RPBE's error is mostly that of NH₃ and two alkanes, which it binds too weakly or not at all. In rev-vdW-DF2, 7 differences between them of over 0.2 eV (0.61 on average) were 25% off, and 100% had the right sign. So rev-vdW-DF2 missed our pass mark (0.2 eV and 25%, with differences under 50% off and 85% right in sign). Trends between faces are barely tested. No measured case had a halogen, a precursor or a large ligand, or was on Mo or a compound."], "members": [{"member": "Ru(0001)", "rev-vdW-DF2": 0.64, "r²SCAN+rVV10": 0.61, "optB88-vdW": 0.71, "RPBE": 0.81}, {"member": "Ru(10-11)", "rev-vdW-DF2": 0.68, "r²SCAN+rVV10": 0.63, "optB88-vdW": 0.74, "RPBE": 0.95}], "agreement": {"margin": 0.05, "all methods but RPBE": {"on_each_member's_sign": {"agree": 2, "disagree": 0}, "on_each_pair's_order": {"agree": 0, "disagree": 0, "too_close_to_tell": 1}}, "all methods": {"on_each_member's_sign": {"agree": 2, "disagree": 0}, "on_each_pair's_order": {"agree": 0, "disagree": 0, "too_close_to_tell": 1}}, "r²SCAN+rVV10 against rev-vdW-DF2": {"on_each_member's_sign": {"agree": 2, "disagree": 0}, "on_each_pair's_order": {"agree": 0, "disagree": 0, "too_close_to_tell": 1}, "mean_difference": -0.04, "mean_absolute_difference_as_percent_of_the_mean_size": 6.1, "mean_absolute_difference_in_changes_between_members_as_percent_of_their_mean_size": null}, "optB88-vdW against rev-vdW-DF2": {"on_each_member's_sign": {"agree": 2, "disagree": 0}, "on_each_pair's_order": {"agree": 0, "disagree": 0, "too_close_to_tell": 1}, "mean_difference": 0.065, "mean_absolute_difference_as_percent_of_the_mean_size": 9.8, "mean_absolute_difference_in_changes_between_members_as_percent_of_their_mean_size": null}, "RPBE against rev-vdW-DF2": {"on_each_member's_sign": {"agree": 2, "disagree": 0}, "on_each_pair's_order": {"agree": 0, "disagree": 0, "too_close_to_tell": 1}, "mean_difference": 0.22, "mean_absolute_difference_as_percent_of_the_mean_size": 33.3, "mean_absolute_difference_in_changes_between_members_as_percent_of_their_mean_size": null}}}, {"quantity": "the barrier, as the rise from the reactants to the highest of them, the top and the products, in eV", "methods_and_checks": ["Plane-wave PAW DFT. rev-vdW-DF2 made the structures and vibrations, from starts that learned potentials proposed, and r²SCAN+rVV10, optB88-vdW and RPBE are single points on those structures. optB88-vdW is close kin to rev-vdW-DF2, so their agreement shows little, and RPBE has no dispersion, so it binds large fragments too weakly. A star marks what is adsorbed. Each fragment is alone in its cell on a clean face, where a film that grows is crowded and rough. Energies are electronic, with no zero-point energy unless they say so. Against 15 barriers of small molecules on Ru, Rh, Ir and NiAl, derived from measurements (three are those of functionals that match molecular beams, one of them RPBE), the mean absolute error was 0.41 eV (46% of the mean size) in rev-vdW-DF2, 0.50 (55%) in r²SCAN+rVV10, 0.35 (39%) in optB88-vdW and 0.16 (18%) in RPBE. On average rev-vdW-DF2 put the 7 from the gas 0.56 eV (77%) too low, the 5 splittings on the surface 0.29 eV (31%) too low and the 3 recombinations 0.28 eV (22%) too high. In rev-vdW-DF2, 29 differences between them of over 0.2 eV (0.87 on average) were 58% off, and 86% had the right sign. So rev-vdW-DF2 missed our pass mark (0.2 eV and 25%, with differences under 50% off and 85% right in sign). RPBE met it. Trends between faces are barely tested. No measured case had a halogen, a precursor or a large ligand, or was on Mo or a silicide."], "members": [{"member": "Ru(0001)", "rev-vdW-DF2": 1.51, "r²SCAN+rVV10": 1.64, "optB88-vdW": 1.52, "RPBE": 1.57}, {"member": "Ru(10-11)", "rev-vdW-DF2": 1.1, "r²SCAN+rVV10": 1.14, "optB88-vdW": 1.12, "RPBE": 1.23}], "agreement": {"margin": 0.05, "all methods but RPBE": {"on_each_member's_sign": {"agree": 2, "disagree": 0}, "on_each_pair's_order": {"agree": 1, "disagree": 0}}, "all methods": {"on_each_member's_sign": {"agree": 2, "disagree": 0}, "on_each_pair's_order": {"agree": 1, "disagree": 0}}, "r²SCAN+rVV10 against rev-vdW-DF2": {"on_each_member's_sign": {"agree": 2, "disagree": 0}, "on_each_pair's_order": {"agree": 1, "disagree": 0}, "mean_difference": 0.085, "mean_absolute_difference_as_percent_of_the_mean_size": 6.5, "mean_absolute_difference_in_changes_between_members_as_percent_of_their_mean_size": 22.0}, "optB88-vdW against rev-vdW-DF2": {"on_each_member's_sign": {"agree": 2, "disagree": 0}, "on_each_pair's_order": {"agree": 1, "disagree": 0}, "mean_difference": 0.015, "mean_absolute_difference_as_percent_of_the_mean_size": 1.1, "mean_absolute_difference_in_changes_between_members_as_percent_of_their_mean_size": 2.4}, "RPBE against rev-vdW-DF2": {"on_each_member's_sign": {"agree": 2, "disagree": 0}, "on_each_pair's_order": {"agree": 1, "disagree": 0}, "mean_difference": 0.095, "mean_absolute_difference_as_percent_of_the_mean_size": 7.3, "mean_absolute_difference_in_changes_between_members_as_percent_of_their_mean_size": 17.1}}}]}